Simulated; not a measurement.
{"formula": "Ni2ZrTe3", "space_group": "P2_1/m", "property": "electric field gradients and quadrupole couplings", "method": {"name": "r²SCAN+rVV10", "program": "our DFT code", "known_error": "In our tests on 74 crystals, none a known magnet or with a U, 83 quadrupole couplings lay typically 10% from the measured ones, but small ones can be far off, and in four salts with nearly degenerate d orbitals Fe's Mössbauer splittings were mostly 1.6 to 3 times too large."}, "notes": ["The gradients are for atoms at rest. Vzz is the tensor's principal value of largest size. A coupling is the size of eQVzz/h, for the isotope's tabulated quadrupole moment Q (Stone, IAEA, INDC(NDS)-0833, 2021). A site's number counts its element's sites in the structure's order.", "Spin–orbit coupling is left out, which can move the gradients at and beside Te. In our tests it moved some heavy elements' by next to nothing, and Bi's in Bi₂Se₃ by over half.", "The gradients are those of the magnetic state, whose order, uneven filling of the orbitals or slight distortion can give a site a gradient or an asymmetry that the structure's symmetry forbids. Where it makes a site's atoms differ, the largest is given. An NQR line leaves out the hyperfine field of that order, which would split it."], "caution": "Some of these results are doubtful; see the notes after them.", "structure": {"cell": {"a": 7.423, "b": 3.895, "c": 10.276, "beta": 104.68}, "sites": [["Ni", "2e", 0.0408, 0.25, 0.4294], ["Ni", "2e", 0.5882, 0.25, 0.0892], ["Zr", "2e", 0.2086, 0.25, 0.6973], ["Te", "2e", 0.5873, 0.25, 0.845], ["Te", "2e", 0.7359, 0.25, 0.5135], ["Te", "2e", 0.9506, 0.25, 0.1648]], "relaxed_in": "r²SCAN+rVV10", "starting_structure": "a calculated one, made by putting other elements into a structure from the Materials Project or the Crystallography Open Database and relaxing it with the learned potential PET-OMat"}, "values": {"sites": {"Ni1": {"Vzz_1e21_V_per_m2": 1.94, "asymmetry": 0.44, "Vzz_axis": "along a", "isotope": "61Ni", "quadrupole_coupling_size_MHz": 7.58, "highest_NQR_line_MHz": 3.91}, "Ni2": {"Vzz_1e21_V_per_m2": 5.06, "asymmetry": 0.79, "Vzz_axis": "at 17° to its shortest bond (to Te)", "isotope": "61Ni", "quadrupole_coupling_size_MHz": 19.8, "highest_NQR_line_MHz": 10.9}, "Zr": {"Vzz_1e21_V_per_m2": 4.92, "asymmetry": 0.72, "isotope": "91Zr", "quadrupole_coupling_size_MHz": 20.9, "highest_NQR_line_MHz": 5.8}, "Te1": {"Vzz_1e21_V_per_m2": -22.3, "asymmetry": 0.72}, "Te2": {"Vzz_1e21_V_per_m2": -17.0, "asymmetry": 0.41}, "Te3": {"Vzz_1e21_V_per_m2": 20.7, "asymmetry": 0.35}}}, "ground_state": {"method": "r²SCAN+rVV10", "program": "our DFT code", "energy_above_hull_meV_per_atom": 22, "magnetic_order": "ferromagnetic", "kind_of_order_is_decided_in_this_method": false}, "notes_on_the_results": {"notes": ["By Löwdin's projections, Ni1's d orbitals hold 8.92 electrons, and dxy + dx²−y² − (dxz + dyz)/2 − dz² is 0.00, with z along the axis of Vzz; Ni2's d orbitals hold 8.90 electrons, and dxy + dx²−y² − (dxz + dyz)/2 − dz² is +0.14, with z along the axis of Vzz. These counts move charge from anions to cations, so they compare only between sites with like neighbours, and to about 0.03 electron. A positive imbalance makes Vzz more positive, but uneven p orbitals, which aren't counted, often outweigh it.", "The gradient at Ni1 and Ni2 is less sure than the known error says. In our repeats of gradients over 0.3 × 10²¹ V/m² that passed our other checks, our DFT code's and VASP's sizes differed by over a quarter at 17 of 48 sites of Ni and 12 of 44 of Ir, against 4% of all others.", "At Zr, Te1, Te2 and Te3, a coarser mesh of k-points may change the gradient by up to a quarter, or by 0.04 × 10²¹ V/m² where it is small.", "The remaining notes are on the crystal's structure and ground state.", "The magnetic order is undecided, since the lowest states are too close to rank with confidence. DFT often gives a metal weak moments that the real one lacks, so this one's may not be real."]}, "run_times": {"this_property": ["Our DFT code, r²SCAN+rVV10 single point with electric field gradients, 2 runs (12 atoms, spin-polarised): 84 s (330 k-points) and 2.8 min (630 k-points) on 16 vCPUs (AMD EPYC).", "Our DFT code, r²SCAN+rVV10 single point (12 atoms, 336 k-points, spin-polarised): 1.8 min on 16 vCPUs (AMD EPYC).", "Together these used 95 vCPU-minutes."]}}